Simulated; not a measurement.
{"material": "amorphous Al₅₀B₅₀ oxide", "family": "silicate glasses and oxynitrides", "design": {"base": "Al", "second": "B", "second_percent": 50, "third": null, "third_percent": 0, "fourth": null, "fourth_percent": 0, "nitrogen": 0}, "nominal_atomic_percent": {"Al": 20.0, "B": 20.0, "O": 60.0}, "method": "One cell of this glass, which learned potentials quenched from the melt and DFT then relaxed. One cell's values scatter about the glass's. Springs kept the hot anions from pairing. So fast a quench leaves more disorder than a real glass has, and the composition may really crystallise or unmix. VASP then calculated the cells in r²SCAN+rVV10 at one k-point, without spin. A learned potential proposes how the ions follow a strain or a field, and directions in which it slides are pinned. That can leave one cell's modulus a fifth too high. The moduli are Voigt's averages, an upper bound. Neighbours are counted within 1.32 times the cation's usual distance to its three nearest anions, and their means are over the cations. The mean bond length averages each kind of bond's median. The formation energy is from the elements' crystals and molecules, with no correction. The electrons' responses are plain r²SCAN's. The spectrum is of independent electrons on a finer mesh, with the empty bands raised by HSE06's shift. Tauc's line is fitted where α is 30,000 to 200,000 per cm, and no gap is given where it ends well below the cells' lowest transitions. The index is at 633 nm, from ε∞ in a finite field, with that spectrum's dispersion.", "check_against_measurements": {"summary": "Against measurements on dense films and bulk glasses of oxides and oxynitrides, this method's mean error, and its root-mean-square error in a change, were: density 1% low and 5% (45 cases); Young's modulus 18% low and 21% (29 cases); index 1% high and 3% (34 cases); dielectric constant κ 3% low and 37% (76 cases); Tauc gap 13% low and 23% (31 cases, and 1 with no value). Over amorphous materials of all sorts, they were 1% high and 2% for 50 bond lengths, and 1% high and 13% for 53 coordination numbers. No formation energy or thermal conductivity was compared.", "properties": {"density": {"bar": "met", "least_change_taken_as_resolved": "12%"}, "Young's modulus": {"bar": "missed, with an error in a change of 21% (23% among films), against a bar of 11% and 64% for predicting no change", "least_change_taken_as_resolved": "26%"}, "refractive index": {"bar": "missed, with an error in a change of 4.1% among films, against a bar of 3.5% and 19% for predicting no change", "least_change_taken_as_resolved": "7%"}, "dielectric constant κ": {"bar": "missed, with an error in a change of 37% (45% among films), against a bar of 15% and 90% for predicting no change", "least_change_taken_as_resolved": "45%"}, "Tauc gap": {"bar": "missed, with an error in a change of 23%, against a bar of 9% and 39% for predicting no change", "least_change_taken_as_resolved": "26%"}, "mean bond length": {"bar": "missed, with an error in a change of 2.7% among films, against a bar of 2% and 22% for predicting no change", "least_change_taken_as_resolved": "4%"}, "mean coordination number": {"bar": "missed, with an error in a change of 13% (15% among films), against a bar of 10% and 69% for predicting no change", "least_change_taken_as_resolved": "17%"}}}, "atoms_in_the_cell": {"Al": 20, "B": 20, "O": 60}, "density_g_per_cm3": 2.506, "youngs_modulus_gpa": 69.706, "mean_coordination": 3.8, "mean_bond_length_angstrom": 1.63, "formation_energy_ev_per_atom": -2.85, "bulk_modulus_gpa": 50.166, "shear_modulus_gpa": 27.477, "failures": [], "structure_from_the_learned_potential": {"cubic_cell_side_angstrom": 10.436, "positions_angstrom": {"Al": [[2.059, 8.366, 8.667], [10.21, 4.74, 9.425], [3.763, 0.379, 2.546], [9.584, 1.485, 4.415], [3.533, 4.612, 4.735], [4.767, 1.912, 4.847], [2.722, 8.071, 4.439], [4.244, 6.274, 7.59], [6.997, 1.374, 2.825], [7.449, 2.01, 6.367], [7.77, 3.527, 0.38], [5.713, 2.23, 8.83], [0.292, 4.43, 4.738], [2.199, 8.675, 1.654], [7.139, 7.821, 6.783], [9.911, 10.218, 1.927], [1.551, 5.004, 2.19], [0.16, 7.431, 3.41], [10.238, 2.673, 0.667], [8.423, 0.823, 9.129]], "B": [[7.809, 7.29, 4.037], [2.003, 2.702, 9.229], [1.532, 2.027, 2.084], [9.547, 0.057, 6.777], [0.513, 8.576, 6.146], [7.629, 6.933, 9.582], [5.82, 6.496, 2.589], [6.157, 10.153, 6.064], [8.185, 9.103, 0.01], [1.974, 2.116, 4.859], [1.101, 6.649, 10.273], [6.919, 4.329, 2.748], [3.616, 3.682, 7.494], [8.106, 3.552, 4.612], [6.349, 0.266, 0.188], [2.783, 0.336, 10.042], [4.622, 8.43, 6.024], [3.474, 6.305, 2.956], [9.082, 4.375, 6.902], [6.243, 4.962, 9.399]], "O": [[7.242, 5.668, 10.023], [3.586, 6.446, 4.443], [7.13, 9.606, 6.802], [4.552, 6.871, 2.236], [7.235, 9.939, 9.742], [2.737, 1.785, 2.521], [7.527, 4.601, 3.91], [7.152, 3.102, 2.034], [1.592, 7.942, 0.038], [0.978, 3.3, 1.968], [3.608, 4.824, 6.663], [0.939, 8.325, 7.35], [1.887, 3.581, 4.857], [4.909, 3.593, 4.648], [5.233, 1.072, 3.323], [5.929, 1.083, 6.018], [0.232, 6.408, 9.258], [0.417, 5.604, 3.443], [2.663, 1.742, 9.946], [0.875, 1.398, 4.505], [7.966, 7.792, 0.166], [8.886, 7.545, 3.269], [9.011, 1.16, 6.083], [4.665, 2.85, 7.63], [7.283, 1.786, 8.125], [9.012, 4.259, 8.235], [7.435, 2.24, 4.469], [6.22, 5.258, 2.077], [5.316, 9.387, 5.317], [2.223, 7.125, 2.636], [0.728, 3.101, 9.625], [0.535, 8.915, 2.379], [8.81, 0.65, 3.042], [6.554, 7.249, 3.42], [0.975, 7.938, 4.944], [8.668, 1.969, 0.025], [3.185, 7.106, 8.567], [7.894, 7.215, 5.387], [6.687, 0.252, 1.466], [1.412, 5.558, 0.581], [7.677, 7.252, 8.301], [5.411, 0.997, 10.007], [3.306, 8.472, 6.033], [3.113, 9.327, 3.203], [3.117, 1.53, 5.236], [10.106, 4.95, 6.251], [9.356, 4.266, 0.523], [3.168, 4.888, 2.837], [2.456, 3.47, 8.202], [0.564, 1.17, 1.462], [3.092, 10.173, 0.875], [8.031, 3.734, 6.137], [6.293, 3.618, 9.823], [5.38, 5.396, 8.542], [9.607, 0.1, 8.111], [10.007, 9.561, 5.893], [9.263, 9.791, 0.376], [9.492, 3.267, 4.24], [5.339, 7.448, 6.711], [2.527, 10.026, 8.986]]}}, "structure_relaxed_by_dft": {"cubic_cell_side_angstrom": 10.437, "positions_angstrom": {"Al": [[2.078, 8.38, 8.659], [10.219, 4.741, 9.444], [3.778, 0.372, 2.542], [9.591, 1.49, 4.417], [3.535, 4.618, 4.731], [4.77, 1.916, 4.859], [2.721, 8.075, 4.436], [4.251, 6.279, 7.588], [6.992, 1.379, 2.831], [7.453, 2.005, 6.376], [7.768, 3.549, 0.381], [5.71, 2.217, 8.823], [0.29, 4.439, 4.742], [2.204, 8.683, 1.642], [7.15, 7.811, 6.789], [9.911, 10.22, 1.93], [1.541, 4.999, 2.178], [0.173, 7.434, 3.397], [10.233, 2.671, 0.673], [8.427, 0.817, 9.143]], "B": [[7.813, 7.301, 4.024], [2.011, 2.716, 9.242], [1.533, 2.02, 2.092], [9.553, 0.06, 6.784], [0.517, 8.573, 6.149], [7.639, 6.912, 9.581], [5.817, 6.505, 2.571], [6.16, 10.152, 6.068], [8.178, 9.096, 0.013], [1.978, 2.124, 4.883], [1.089, 6.661, 10.266], [6.916, 4.33, 2.753], [3.629, 3.69, 7.496], [8.1, 3.556, 4.622], [6.337, 0.262, 0.19], [2.811, 0.34, 10.035], [4.626, 8.431, 6.021], [3.468, 6.313, 2.94], [9.079, 4.377, 6.917], [6.23, 4.944, 9.399]], "O": [[7.249, 5.638, 10.021], [3.587, 6.451, 4.433], [7.131, 9.596, 6.806], [4.545, 6.881, 2.216], [7.229, 9.935, 9.746], [2.733, 1.764, 2.54], [7.523, 4.609, 3.917], [7.159, 3.104, 2.038], [1.6, 7.953, 0.029], [0.986, 3.297, 1.966], [3.623, 4.832, 6.653], [0.95, 8.325, 7.353], [1.888, 3.597, 4.861], [4.907, 3.595, 4.621], [5.232, 1.069, 3.337], [5.928, 1.085, 6.028], [0.208, 6.42, 9.258], [0.42, 5.605, 3.442], [2.664, 1.743, 9.949], [0.878, 1.413, 4.515], [7.956, 7.78, 0.165], [8.901, 7.564, 3.266], [9.015, 1.163, 6.084], [4.67, 2.848, 7.622], [7.286, 1.769, 8.132], [9.021, 4.255, 8.253], [7.435, 2.238, 4.472], [6.211, 5.256, 2.076], [5.309, 9.397, 5.314], [2.212, 7.133, 2.632], [0.73, 3.105, 9.636], [0.545, 8.927, 2.376], [8.815, 0.653, 3.044], [6.561, 7.26, 3.39], [0.977, 7.938, 4.941], [8.666, 1.981, 0.024], [3.19, 7.106, 8.569], [7.88, 7.214, 5.376], [6.677, 0.259, 1.47], [1.398, 5.561, 0.571], [7.687, 7.225, 8.297], [5.394, 0.986, 9.998], [3.306, 8.468, 6.029], [3.126, 9.324, 3.199], [3.123, 1.554, 5.287], [10.097, 4.955, 6.25], [9.364, 4.269, 0.54], [3.16, 4.892, 2.828], [2.472, 3.499, 8.224], [0.556, 1.168, 1.466], [3.11, 10.175, 0.874], [8.024, 3.732, 6.152], [6.287, 3.597, 9.82], [5.359, 5.392, 8.556], [9.612, 0.105, 8.12], [10.006, 9.557, 5.897], [9.252, 9.794, 0.385], [9.495, 3.273, 4.247], [5.346, 7.455, 6.718], [2.577, 10.029, 8.972]]}}, "run_times": ["melt and quench on the learned potential PET-MAD-S 1.6, 4 runs (100 atoms): 7,125 to 7,289 s each on 4 vCPUs (AMD EPYC).", "r²SCAN+rVV10 relaxation in VASP, 6 runs (100 atoms): 198 to 634 s each on 16 vCPUs (AMD EPYC, Intel Xeon).", "r²SCAN response to a field in VASP, 4 runs (100 atoms): 529 to 876 s each on 16 vCPUs (AMD EPYC, Intel Xeon).", "r²SCAN+rVV10 force constants in VASP, 4 runs (100 atoms): 383 to 854 s each on 16 vCPUs (AMD EPYC, Intel Xeon).", "r²SCAN+rVV10 elastic constants in VASP, 5 runs (100 atoms): 502 to 876 s each on 16 vCPUs (AMD EPYC, Intel Xeon).", "HSE06 levels in VASP, 4 runs (100 atoms): 110 to 134 s each on 16 vCPUs (AMD EPYC, Intel Xeon).", "r²SCAN optical spectrum in VASP, 4 runs (100 atoms): 277 to 519 s each on 16 vCPUs (AMD EPYC, Intel Xeon).", "melt and quench on the learned potential PET-MAD-S 1.6 (with VASP's single points, to correct its pressure), 2 runs (100 atoms): 4,114 to 4,226 s each on 4 vCPUs (Intel Xeon).", "r²SCAN response to a field in VASP (again, by damped steps, as the Born charges had missed their sum rule) (100 atoms): 1,241 s on 16 vCPUs (AMD EPYC).", "r²SCAN+rVV10 elastic constants in VASP, with no result: 786 s on 16 vCPUs (AMD EPYC)."]}